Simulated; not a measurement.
{"formula": "ScCo2IrB", "space_group": "P4/mmm", "property": "magnetic ground state among collinear orders", "method": {"name": "r²SCAN", "program": "dft", "known_error": "On metals of V to Ni other than oxides and halides in our tests, it told rightly whether a magnet has a net moment or is an antiferromagnet in 82 of 96, made strong magnets' net moments 14% too large on average, and gave moments to 13 of 22 that have no magnetic order. Its competing phases and elements may have used any of our builds. Put on one zero, their energies agreed within 0.13 meV per atom in nine of ten, but about one magnetic run in fifty ended in another state."}, "notes": ["The moments are spins alone, and a site's is that within a sphere whose radius is about 0.4 of its atom's shortest bond.", "The values with spin–orbit coupling rest on a further run, with no atom moved and the spins started along c. All the others leave it out.", "r²SCAN puts the magnetic metals Cr, Fe and Co too low in energy beside many of their compounds, so one that has been made can seem unstable, most of all where that element is among its competing phases.", "Plain r²SCAN's moments in the antiferromagnetic metals that we tested were about right where the measured ones are large, but 1 to 2 μB too high where those are about 2 μB or less. Plain r²SCAN also gives moments, small or large, to many metals that have no magnetic order."], "caution": "Some of these results are doubtful; see the notes after them.", "structure": {"cell": {"a": 3.926, "c": 4.059}, "sites": [["Sc", "1a", 0, 0, 0], ["Co", "2e", 0, 0.5, 0.5], ["Ir", "1c", 0.5, 0.5, 0], ["B", "1d", 0.5, 0.5, 0.5]], "relaxed_in": "r²SCAN", "starting_structure": "a calculated one from the Alexandria database"}, "values": {"magnetic_order": "antiferromagnetic", "kind_of_order_is_decided_in_this_method": true, "net_moment_μB_per_formula_unit": 0.0, "site_moments_μB": {"Co": [1.27, -1.27]}, "with_spin_orbit": {"sizes_of_spin_moments_μB": {"Co": 1.24}}, "without_it_on_the_same_k_points": {"sizes_of_spin_moments_μB": {"Co": 1.24}}, "list_of_orders": [{"order": "the ground state's order (spins opposed in none of the Co–Co pairs at 2.77 Å, none at 3.92 Å and all at 4.07 Å)", "energy_meV_per_magnetic_atom": -18.4}, {"order": "parallel spins", "energy_meV_per_magnetic_atom": 0}, {"order": "spins opposed in half of the Co–Co pairs at 2.77 Å, all at 3.92 Å and none at 4.07 Å", "energy_meV_per_magnetic_atom": 28}, {"order": "spins opposed in half of the Co–Co pairs at 2.77 Å, half at 3.92 Å and all at 4.07 Å", "energy_meV_per_magnetic_atom": 65}, {"order": "spins opposed in all of the Co–Co pairs at 2.77 Å, none at 3.92 Å and all at 4.07 Å", "energy_meV_per_magnetic_atom": 78}]}, "ground_state": {"method": "r²SCAN", "program": "dft", "energy_above_hull_meV_per_atom": 111}, "notes_on_the_results": {"notes": ["By their coarse meshes of k-points, the list's energies can be several meV off.", "Spins are parallel out to 3.93 Å, and opposed in all of the Co–Co pairs at 4.06 Å and in all at 4.92 Å. The spins form alternating (001) layers, 4.1 Å apart.", "This is the lowest state found from nine collinear starts. The list's distances and energies, per Co, are from rougher runs with fewer k-points, on the structure relaxed from parallel spins. With the two compared states relaxed and with the full k-points, this state lies 16.7 meV per Co below parallel spins. The list leaves out further states, from +65 up."]}}